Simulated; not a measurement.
{"formula": "Ca2Sb2O2Se3", "space_group": "C2/m", "property": "Seebeck coefficient against doping and temperature", "of": {"carriers": "holes"}, "method": {"name": "Boltzmann equation at a constant relaxation time, on HSE06's bands with spin–orbit coupling, as our own script fitted them to its levels and r²SCAN's", "program": "The DFT code and BoltzTraP2 26.3.1", "known_error": "In our tests on 16 doped crystals with gaps under 1 eV in r²SCAN, it missed 66 measured coefficients by 20 μV/K in the median, and nine in ten by under 70."}, "notes": ["Each mass is that of one parabolic band with as many holes and the same conductivity or Seebeck coefficient. Those are of the holes alone, and count the undoped crystal's own among them.", "The values without an axis are for grains of all orientations side by side. In so low a symmetry the axes are the conductivity's principal ones, which are found anew at each doping and temperature.", "While one sign of carrier conducts, the coefficient depends on how the relaxation time changes with energy, and not on its length. The second set of values has scattering in proportion to the density of states, which in doped crystals missed measurements by more, nearly always falling short, and sometimes had the wrong sign.", "Doping only moves the Fermi level in the static crystal's bands, which is crude at 10²¹ per cm³. Phonon drag and polarons are left out, and whether the crystal can be so doped or so heated isn't calculated."], "caution": "Some of these results are doubtful; see the notes after them.", "structure": {"cell": {"a": 12.988, "b": 3.924, "c": 9.194, "beta": 122.1}, "sites": [["Ca", "4i", 0.1129, 0, 0.4014], ["Sb", "4i", 0.305, 0, 0.8567], ["O", "4i", 0.3133, 0, 0.648], ["Se", "2a", 0, 0, 0], ["Se", "4i", 0.3758, 0, 0.3034]], "relaxed_in": "r²SCAN", "starting_structure": "a calculated one, made by putting other elements into a structure from the Materials Project or the Crystallography Open Database and relaxing it with the learned potential PET-OMat"}, "values": {"net_doping_per_cm3": [1e+18, 1e+19, 1e+20, 1e+21], "seebeck_coefficient_microvolt_per_K": {"300 K": [369, 182, 56, null], "600 K": [459, 272, 115, null], "900 K": [190, 326, 169, null]}, "seebeck_coefficient_with_scattering_by_density_of_states_microvolt_per_K": {"300 K": [322, 140, 29, null], "600 K": [407, 217, 58, null], "900 K": [313, 261, 90, null]}, "seebeck_coefficient_by_axis_microvolt_per_K": {"best conducting": {"300 K": [364, 178, 52, null], "600 K": [452, 264, 109, null], "900 K": [176, 317, 161, null]}, "second": {"300 K": [382, 196, 65, null], "600 K": [477, 290, 128, null], "900 K": [204, 345, 183, null]}, "third": {"300 K": [367, 180, 54, null], "600 K": [456, 268, 113, null], "900 K": [264, 326, 167, null]}}, "conductivity_over_relaxation_time_1e18_per_ohm_m_s": {"300 K": [0.11, 1.0, 9.4, null], "600 K": [0.1, 0.98, 9.2, null], "900 K": [0.21, 0.95, 8.8, null]}, "conductivity_over_relaxation_time_by_axis_1e18_per_ohm_m_s": {"best conducting": {"300 K": [0.22, 2.1, 17, null], "600 K": [0.2, 1.9, 17, null], "900 K": [0.4, 1.8, 16, null]}, "second": {"300 K": [0.077, 0.78, 8.8, null], "600 K": [0.083, 0.83, 8.8, null], "900 K": [0.19, 0.87, 8.8, null]}, "third": {"300 K": [0.022, 0.22, 1.9, null], "600 K": [0.021, 0.2, 1.8, null], "900 K": [0.04, 0.19, 1.8, null]}}, "undoped_seebeck_coefficient_microvolt_per_K": {"300 K": 50, "600 K": 1, "900 K": -12}, "undoped_seebeck_coefficient_with_scattering_by_density_of_states_microvolt_per_K": {"300 K": 578, "600 K": 316, "900 K": 231}, "undoped_seebeck_coefficient_by_axis_microvolt_per_K": {"best conducting": {"300 K": 90, "600 K": -1, "900 K": -28}, "second": {"300 K": -90, "600 K": -22, "900 K": -3}, "third": {"300 K": 227, "600 K": 131, "900 K": 118}}, "undoped_conductivity_over_relaxation_time_1e18_per_ohm_m_s": {"300 K": 1e-05, "600 K": 0.013, "900 K": 0.19}, "undoped_conductivity_over_relaxation_time_by_axis_1e18_per_ohm_m_s": {"best conducting": {"300 K": 2.1e-05, "600 K": 0.025, "900 K": 0.36}, "second": {"300 K": 8.4e-06, "600 K": 0.011, "900 K": 0.17}, "third": {"300 K": 2e-06, "600 K": 0.0023, "900 K": 0.032}}, "undoped_carriers_of_each_sign_per_cm3": {"300 K": 53000000000000.0, "600 K": 6.8e+16, "900 K": 1.1e+18}, "fermi_level_below_the_valence_band_top_eV": {"300 K": [-0.05, 0.03, 0.19, null], "600 K": [-0.15, -0.02, 0.17, null], "900 K": [-0.24, -0.09, 0.14, null]}, "conductivity_mass_in_electron_masses": {"300 K": [0.27, 0.27, 0.3, null], "600 K": [0.28, 0.29, 0.31, null], "900 K": [0.3, 0.3, 0.32, null]}, "seebeck_mass_in_electron_masses": {"300 K": [0.38, 0.38, 0.41, null], "600 K": [0.4, 0.41, 0.46, null], "900 K": [0.45, 0.46, 0.52, null]}, "highest_power_factor_over_relaxation_time_1e10_W_per_m_K2_s": {"300 K": 5.5, "600 K": 19, "900 K": 37}, "doping_at_that_power_factor_per_cm3": {"300 K": 5e+20, "600 K": 5e+20, "900 K": 5e+20}, "seebeck_coefficient_at_that_power_factor_microvolt_per_K": {"300 K": 35, "600 K": 67, "900 K": 94}, "with_a_coefficient_of_at_least_100_microvolt_per_K": {"highest_power_factor_over_relaxation_time_1e10_W_per_m_K2_s": {"300 K": 3.7, "600 K": 13, "900 K": 37}, "doping_at_that_power_factor_per_cm3": {"300 K": 2e+19, "600 K": 1e+20, "900 K": 5e+20}, "seebeck_coefficient_at_that_power_factor_microvolt_per_K": {"300 K": 128, "600 K": 101, "900 K": 100}}, "gap_of_these_bands_eV": 0.63}, "ground_state": {"method": "r²SCAN", "program": "dft", "energy_above_hull_meV_per_atom": 4, "magnetic_order": "none"}, "notes_on_the_results": {"notes": ["The bands are r²SCAN's, corrected by a fit to HSE06's own levels at 41 k-points. Near the edges the fit misses a point that is left out of it by about 2 meV, on average.", "The bands have a gap of 0.63 eV, against a gap of 0.41 eV in r²SCAN with spin–orbit coupling. HSE06 was made self-consistent on a thin k-mesh, which can widen a narrow gap by about 0.05 eV.", "Within 0.3 eV of their top, the valence bands have maxima at the zone-boundary point k = (1, 0, 0) (one valley) and at a point near k = (0, 0.22, 0.5) (2 valleys, 0.29 eV lower). Here k is in the reciprocal axes of the conventional cell. Valleys with a barrier of under 15 meV between them count as one. Where two bands cross, the interpolation can make the crossing look like a valley.", "The sums count the calculated bands' states within 1.2 eV of the band edges, with BoltzTraP2's limit on the Fermi function's argument (fd._FD_XMAX) set to 60. For the second set, our script finds the mean squared velocity at each energy in bins of 0.005 meV, on up to eight randomly shifted k-meshes.", "BoltzTraP2 interpolated the bands from 605 k-points that symmetry leaves distinct, and misses further points near the edges by about 2 meV. As a check, the sums were repeated with those further points in the interpolation, with other random shifts. That changes the given tables of Seebeck coefficients and conductivities by 1% or less, with a coefficient's size taken as at least 86 μV/K and at most 500.", "The undoped crystal's own electrons and holes change the coefficient by 10 μV/K or more up to 10¹⁹ per cm³ at 900 K, and the second set's often at heavier doping and lower temperature too. Those values hang on the gap, and on giving electrons and holes the same relaxation time.", "The undoped values hang on the gap, and the coefficient above all on the assumption that electrons and holes have the same relaxation time. At 900 K the two sets disagree even in its sign, so the bands alone don't settle it. At 300 and 600 K they hold only for a perfect crystal, since a real one's defects can outnumber so few carriers.", "A null Seebeck coefficient at one doping is where the Fermi level would lie over 0.5 eV beyond the gap, which wasn't calculated.", "The highest power factor is sought among the dopings of 10¹⁷ to 10²¹ per cm³ that give the coefficient the carriers' own sign, and leave the Fermi level within 0.5 eV of the gap. At 300, 600 and 900 K its coefficient is under 100 μV/K in size, so the carriers' own conduction of heat would leave a poor thermoelectric.", "The remaining notes are on the crystal's structure and ground state.", "In r²SCAN, a gap as narrow as this crystal's is often half the real one, or less."]}, "run_times": {"this_property": ["r²SCAN+SOC single point with band energies, 10 runs (9 atoms, 108 k-points): from 9 s (bands at 9 k-points) to 34 s (bands at 130 k-points) on 16 vCPUs, summing to 3.4 min.", "Gaussian-process model of a hybrid's correction to the bands, 3 runs: 1 to 2 s each on 4 vCPUs (AMD EPYC), summing to 5 s.", "HSE06+SOC single point with band energies, 2 runs (9 atoms, 24 k-points, light settings): 49 s (bands at 12 k-points) and 59 s (bands at 18 k-points) on 16 vCPUs (Intel Xeon 6975P-C).", "BoltzTraP2, band interpolation and Boltzmann transport, 2 runs (9 atoms, 3 bands): 41 s (605 irreducible k-points) and 47 s (645 irreducible k-points) on 4 vCPUs (AMD EPYC).", "BoltzTraP2, band interpolation and search for valleys (9 atoms, 3 bands, 605 irreducible k-points): 27 s on 4 vCPUs (AMD EPYC).", "Together these used 91 vCPU-minutes."]}}